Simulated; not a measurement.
{"title": "A matched pair for the selective deposition of HfO₂: Hf(NMe₂)₄, with iPrOH as the inhibitor, on Ru(0001) and on HfO₂", "precursor": "Hf(NMe₂)₄ [tetrakis(dimethylamido)hafnium]", "inhibitor": "iPrOH [isopropanol]", "co-reactant": "H₂O [water]", "series": ["Selective deposition: Hf(NMe₂)₄ [tetrakis(dimethylamido)hafnium], after each inhibitor, on two surfaces. The first is bare Ru(0001), and the second is amorphous HfO₂ with 6.7 OH per nm²"], "method": "Plane-wave PAW DFT, on periodic slabs. Learned potentials quenched any glass and proposed the poses and paths, and r²SCAN+rVV10 refined the lowest, so it gives the structures, bond lengths and charges. The other functionals' energies are single points on those structures, with hybrids only where the slab has a gap. A lower pose or path may exist, and only a few sorts of first reaction were searched. On a layer those were up to three sorts at what is left of the surface, and one attack on the inhibitor.", "known_errors": "Such calculations failed our test of whether they predict a measured selectivity. A kinetic rule, which we fixed beforehand, turned their energies into a call of growth on one surface, on the other, or with no selectivity. It was right for 22 of 50 published cases (44%), where always saying “no selectivity” is right for 25. Of the 25 selective cases it got 6 and had 3 backwards, and it called 9 of the other 25 selective. Where all the functionals agreed it was right for 19 of 38. On 24 further cases it got 11, as does that same guess. This tests the slabs, the energies and that rule together, and says nothing of any one energy's accuracy. The simpler comparisons of rates that are given here weren't tested themselves, and neither they nor the methods' agreement should be read as a forecast of whether or where a film grows. Each surface is one small, ideal patch, which is taken to stay as it is. A rate is that of the most reactive site that was found, however scarce, so a face with few such sites can seem as reactive as one with many. Steps, grain boundaries, dirt, later reactions, the precursor's decomposition in the gas and the growth of nuclei are left out, so a ratio of first steps' rates isn't a film's selectivity. This method's transition states missed our check against measurements: r²SCAN+rVV10 put 18 of 19, mostly of small molecules on silicon and metals, lower against the gas than experiments do, and was off by 0.38 eV on average (76% of their mean size, or 3.7 decades in a rate at 250 °C), and rev-vdW-DF2 by 0.30 eV (59%). A second check judged r²SCAN+rVV10's mean errors by pass marks that we fixed beforehand. Its measurements are mostly of small molecules, and its desorptions mostly of weakly bound ones, near 200 K. The 55 free-energy barriers to desorption from metals were 22% off, mostly too high, which passes, but is no better than guessing one value for all (rev-vdW-DF2 was 30% off, mostly too low, and misses). Without Au and Ag r²SCAN+rVV10's error is 32%, which would miss. The 31 on bare oxides and graphite were 18% off, which passes (rev-vdW-DF2 was 29% off, and misses). The 20 prefactors of desorption were 1.5 decades off, mostly too high, which only just passes, but is no better than guessing one value for all. The 16 free-energy barriers to a first reaction on metals were 26% off, mostly too low, which misses (rev-vdW-DF2 was 26% off, mostly too low, and misses). The 14 free-energy barriers to a layer's decomposition on metals were 51% off, mostly too high, which misses, and is no better than guessing one value for all (rev-vdW-DF2 was 50% off, and misses). The worst was four times too high, in a perfect layer that left its fragments no free site, and 3 more layers gave no value. The 10 chances that a precursor reacts at a collision were 4.2 decades off, too high in 8, which misses, and is no better than guessing one value for all (rev-vdW-DF2 was 4.0 decades off, too high in 8, and misses). About half of those references are our estimates from the dose that saturates a face, whereas the calculation is for its best site. The 12 chances that H₂ or CH₄ reacts at a collision with a metal were 1.6 decades off, too high in 12, which passes (rev-vdW-DF2 was 1.0 decades off, too high in 10, and passes). The 43 full layers' densities were 27% off, which misses. On metals the outcome was right for 42 of 43 molecules that react on heating, and 18 of 27 that leave whole, which misses. Another 5 of its slowest cases hadn't ended. No rate was checked for a precursor of Mo, Ru or Hf, on a native oxide, or for any precursor on a layer.", "definitions": "Energies are electronic ones, in eV, with no zero-point term. A binding energy, a top and a reaction energy count from the surface and the molecule apart, and are negative where they lie lower. A reaction's top is its highest saddle, or what stands in for one, and its products may lie higher still. Its barrier is that top above the whole molecule's bound state, as it's given. No barrier was searched between that state and the gas or a path's start, so the desorption barrier is taken as the binding's size. A reaction's values are those of the site where its path was followed, and its product may lie lower at another. A table of the fastest reaction's rates takes each method's own fastest at each temperature. But on a layer each reaction's way in from the gas was followed too, and gives the top where it's the harder step. A layer's loss counts from the intact layer, with any co-reactant apart. It's that of one of the better-held molecules, so a weaker one may go sooner, and the last ones later. A method that has no value for it is given r²SCAN+rVV10's in the fates. Those and the uptakes are a freshly dosed layer's, before any co-reactant. A star marks what is bound to the surface, and ·H a molecule or ligand that has taken up a hydrogen.", "rates": {"about": "Rates are by transition-state theory, from each named method's energies on r²SCAN+rVV10's structures, with a value for each temperature. The spread is the range of the methods' logarithms. rev-vdW-DF2 and optB88-vdW are close kin, so their agreement shows little. Gases are ideal, with their translation, rigid rotation, symmetry number and spin. Calculated vibrations are r²SCAN+rVV10's harmonic ones, of the whole molecule and of the surface's light atoms that it engages. A small imaginary one counts as real, and any under 50 cm⁻¹ is raised to that. Estimated vibrations come from a rule of ours, which turns a gas's rigid motions into soft vibrations and is fitted to calculated ones, so their prefactors are only typical ones. On 919 calculated states, most of them outside that fit, it misses the free energy's thermal part by 12% on average (about 13-fold in a rate at 280 °C), and by far more with bulky ligands, so it's shifted to match a like calculated state where there is one. For a bulky precursor that is bonded or reacting on an insulator's layer, that shift instead comes from fits of ours to how tightly its structure is held, made on about 4,000 calculated states. With each face left out in turn, they miss those states' thermal part by 5% on average (about threefold in a rate at 250 °C). They're less sure in the most crowded states, and at a top that is no saddle. On a conductor's layer the same fits are used, and are less sure, since they were made on insulators. They're corrected there by half of their mean miss on the clean face, for that precursor or else for others. Every site is taken to cover 0.2 nm², to match the calculated one, to ignore its neighbours and to trap each molecule that strikes it while it's empty. Desorption follows from that by detailed balance. “At once” marks a constant over kT/h, about 10¹³ s⁻¹, where this theory fails and no spread is given. A reaction's rate is how fast an unreacted site is converted for good, if that were its only reaction. A product can fall back until its by-product leaves, or until a further step uses it up, which is assumed to take a second. Only the time that a site spends unreacted is counted, so a rate can exceed that step's. A layer's group that leaves as a molecule counts as lost only once it's in the gas. An H atom that splits off an arriving molecule on a metal is assumed not to return. The rate includes the wait for a molecule, so it can't exceed the collisions, and methods that all reach that limit may still differ on the barrier. Tunnelling, other conformers and a weakly bound molecule's free gliding are left out, so the spread isn't the whole error. These are single steps on an ideal face, and not rates of growth.", "celsius": [150, 250, 350], "pressures_Pa": {"precursor": 10, "inhibitor": 100, "co-reactant": 100}}, "surfaces": {"Ru(0001)": {"is": "bare Ru(0001)", "work_function_eV": {"r²SCAN+rVV10": 5.15}}, "HfO₂": {"is": "amorphous HfO₂ with 6.7 OH per nm²", "note": "This is one patch of 1.2 nm² of one glass, whose sites differ from each other and from other patches'.", "slab's_band_edges_from_the_vacuum_eV": {"r²SCAN+rVV10": {"highest_filled": -5.69, "lowest_empty": -1.4}, "HSE06-D3(BJ)": {"highest_filled": -6.39, "lowest_empty": -1.07}}}}, "precursor_on_the_clean_surfaces": {"Ru(0001)": {"cell": "1.01 nm², 64 atoms before the gas, 3×3 k-points and 510 eV", "doubts": ["Some of these results are doubtful; see the notes after them."], "whole_molecule": {"held_by": "3 bonds between its Hf and the face's Ru and 3 bonds between its N and the face's Ru", "shortest_distances_Å": {"its Hf to the face's Ru": 2.85, "its N to the face's Ru": 2.22}, "its_most_stretched_bond": "Hf–N, by 5%", "bader_charge_of_the_bound_molecule_e": 0.01, "binding_energy_eV": {"r²SCAN+rVV10": -4.0, "rev-vdW-DF2": -3.24, "optB88-vdW": -3.21, "spread": "0.79 eV (20%)"}, "vibrations": "calculated", "desorption": {"log10_rate_constant_per_second": {"r²SCAN+rVV10": [-23.9, -14.8, -8.6], "rev-vdW-DF2": [-14.8, -7.4, -2.5], "optB88-vdW": [-14.5, -7.2, -2.3], "spread": [9.4, 7.6, 6.3]}}}, "fastest_reaction_by_r²SCAN+rVV10_at_250_C": {"equation": "Hf(NMe₂)₄ → C₈H₂₃HfN₄* + H*, by C–H scission", "doubts": ["Some of these results are doubtful; see the notes after them."], "sort": "scission of one of its C–H bonds", "lengths_at_its_top_Å": {"C–H, parting": 1.52}, "bader_charge_of_the_gas's_atoms_at_its_end_e": -0.48, "barrier_eV": {"r²SCAN+rVV10": 0.43, "rev-vdW-DF2": 0.4, "optB88-vdW": 0.49, "spread": "0.09 eV (21%)"}, "reaction_energy_eV": {"r²SCAN+rVV10": -4.51, "rev-vdW-DF2": -3.7, "optB88-vdW": -3.55, "spread": "0.96 eV (21%)"}, "vibrations": "calculated", "notes_on_the_results": {"doubts": ["On its path the molecule comes near its periodic image, so the values include that contact."]}}, "log10_rate_of_the_fastest_reaction_per_site_per_second": {"r²SCAN+rVV10": [4.1, 4.1, 4.0], "rev-vdW-DF2": [4.1, 4.1, 4.0], "optB88-vdW": [4.1, 4.1, 4.0], "spread": [0.0, 0.0, 0.0]}, "other_reactions": [{"equation": "Hf(NMe₂)₄ → Hf(NMe₂)₃* + NMe₂*", "doubts": ["Some of these results are doubtful; see the notes after them."], "r²SCAN+rVV10": {"reaction_energy_eV": -3.94}, "notes_on_the_results": {"doubts": ["At 250 °C its product mostly falls back.", "On its path the molecule comes near its periodic image, so the values include that contact."]}}], "notes_on_the_results": {"doubts": ["The bound molecule comes within 2.8 Å of its periodic image, so its energy includes that contact."]}}, "HfO₂": {"cell": "1.19 nm², 105 atoms before the gas, 1×1 k-points and 540 eV", "doubts": ["Some of these results are doubtful; see the notes after them."], "whole_molecule": {"held_by": "1 bond between its Hf and the face's O, 1 bond between its N and the face's Hf and 1 hydrogen bond between its N and the face's H", "shortest_distances_Å": {"its Hf to the face's O": 2.13, "its N to the face's Hf": 2.33, "its N to the face's H": 1.88}, "its_most_stretched_bond": "Hf–N, by 11%", "bader_charge_of_the_bound_molecule_e": 0.07, "binding_energy_eV": {"r²SCAN+rVV10": -2.19, "rev-vdW-DF2": -1.83, "optB88-vdW": -2.14, "HSE06-D3(BJ)": -2.18, "ωB97M-V": -2.24, "spread": "0.41 eV (19%)"}, "vibrations": "calculated", "desorption": {"log10_rate_constant_per_second": {"r²SCAN+rVV10": [-2.5, 2.2, 5.5], "rev-vdW-DF2": [1.7, 5.7, 8.3], "optB88-vdW": [-1.9, 2.7, 5.9], "HSE06-D3(BJ)": [-2.4, 2.3, 5.5], "ωB97M-V": [-3.2, 1.7, 5.0], "spread": [4.9, 4.0, 3.3]}}}, "fastest_reaction_by_r²SCAN+rVV10_at_250_C": {"equation": "O–H* + Hf(NMe₂)₄ → O–Hf(NMe₂)₃* + HNMe₂", "doubts": ["Some of these results are doubtful; see the notes after them."], "sort": "exchange of its NMe₂ with the face's O–H", "lengths_at_its_top_Å": {"O–H, parting": 1.1, "H–N, forming": 1.5, "Hf–O, forming": 2.56}, "barrier_eV": {"r²SCAN+rVV10": 0.13, "rev-vdW-DF2": 0.16, "optB88-vdW": 0.12, "HSE06-D3(BJ)": 0.13, "ωB97M-V": 0.11, "spread": "0.05 eV (38%)"}, "desorption_barrier_of_the_by_product_eV": {"r²SCAN+rVV10": 1.08, "rev-vdW-DF2": 0.94, "optB88-vdW": 1.08, "HSE06-D3(BJ)": 0.92, "ωB97M-V": 1.17, "spread": "0.25 eV (23%)"}, "vibrations": "calculated and estimated", "notes_on_the_results": {"doubts": ["Another proposed path, which might be lower, came to nothing in DFT."]}}, "log10_rate_of_the_fastest_reaction_per_site_per_second": {"r²SCAN+rVV10": [4.1, 4.1, 4.0], "rev-vdW-DF2": [4.1, 4.1, 3.9], "optB88-vdW": [4.1, 4.1, 4.0], "HSE06-D3(BJ)": [4.1, 4.1, 4.0], "ωB97M-V": [4.1, 4.1, 4.0], "spread": [0.0, 0.0, 0.1]}, "other_reactions": [{"equation": "Hf(NMe₂)₄ → HfC₈H₂₄N₄(H)*, with what it took from the face in brackets", "no_result": "DFT followed it, but its top, its product or its rate was unsound, so its values are left out. As calculated it wasn't clearly faster than those that are given, though it might be."}, {"equation": "Hf(NMe₂)₄ → Hf(NMe₂)₃* + NMe₂*", "no_result": "DFT followed it, but its top, its product or its rate was unsound, so its values are left out. As calculated it wasn't clearly faster than those that are given, though it might be."}], "notes_on_the_results": {"doubts": ["The face has rearranged under the bound molecule, in that 1 of its Hf–O bonds parted. The binding includes that, and no barrier to it was searched for."]}}}, "inhibitor_on_the_clean_surfaces": {"Ru(0001)": {"cell": "1.01 nm², 64 atoms before the gas, 3×3 k-points and 540 eV", "whole_molecule": {"held_by": "1 bond between its O and the face's Ru", "shortest_distances_Å": {"its O to the face's Ru": 2.24}, "bader_charge_of_the_bound_molecule_e": 0.02, "binding_energy_eV": {"r²SCAN+rVV10": -1.09, "rev-vdW-DF2": -0.89, "optB88-vdW": -0.94, "spread": "0.20 eV (18%)"}, "vibrations": "calculated", "desorption": {"log10_prefactor_per_second_at_250_C": 16.6, "log10_rate_constant_per_second": {"r²SCAN+rVV10": [4.5, 6.8, 8.4], "rev-vdW-DF2": [6.9, 8.8, 10.0], "optB88-vdW": [6.3, 8.3, 9.6], "spread": [2.4, 2.0, 1.6]}}}, "fastest_reaction_by_r²SCAN+rVV10_at_250_C": {"equation": "iPrOH → OiPr* + H*, by O–H scission", "sort": "scission of its O–H bond", "lengths_at_its_top_Å": {"O–H, parting": 1.42}, "bader_charge_of_the_gas's_atoms_at_its_end_e": -0.78, "barrier_eV": {"r²SCAN+rVV10": 0.75, "rev-vdW-DF2": 0.7, "optB88-vdW": 0.76, "spread": "0.06 eV (8%)"}, "top_eV": {"r²SCAN+rVV10": -0.34, "rev-vdW-DF2": -0.19, "optB88-vdW": -0.18, "spread": "0.16 eV (47%)"}, "reaction_energy_eV": {"r²SCAN+rVV10": -1.96, "rev-vdW-DF2": -1.66, "optB88-vdW": -1.68, "spread": "0.30 eV (15%)"}, "vibrations": "calculated and estimated", "log10_prefactor_per_second_at_250_C": 12.7}, "log10_rate_of_the_fastest_reaction_per_site_per_second": {"r²SCAN+rVV10": [5.5, 5.4, 5.2], "rev-vdW-DF2": [5.3, 4.8, 4.3], "optB88-vdW": [5.2, 4.7, 4.2], "spread": [0.3, 0.7, 1.0]}, "other_reactions": [{"equation": "iPrOH → C₃H₇O* + H*, by C–H scission", "doubts": ["Some of these results are doubtful; see the notes after them."], "r²SCAN+rVV10": {"reaction_energy_eV": -1.42}, "notes_on_the_results": {"doubts": ["Its reaction energy is that of a lower form of the product, to which no way was calculated."]}}]}, "HfO₂": {"cell": "1.19 nm², 105 atoms before the gas, 1×1 k-points and 540 eV", "whole_molecule": {"held_by": "1 bond between its O and the face's Hf and 1 hydrogen bond between its H and the face's O", "shortest_distances_Å": {"its O to the face's Hf": 2.39, "its H to the face's O": 2.1}, "bader_charge_of_the_bound_molecule_e": 0.01, "binding_energy_eV": {"r²SCAN+rVV10": -1.25, "rev-vdW-DF2": -1.05, "optB88-vdW": -1.25, "HSE06-D3(BJ)": -1.26, "ωB97M-V": -1.31, "spread": "0.26 eV (21%)"}, "vibrations": "calculated", "desorption": {"log10_prefactor_per_second_at_250_C": 17.3, "log10_rate_constant_per_second": {"r²SCAN+rVV10": [3.7, 6.3, 8.1], "rev-vdW-DF2": [6.0, 8.2, 9.7], "optB88-vdW": [3.7, 6.3, 8.1], "HSE06-D3(BJ)": [3.6, 6.3, 8.0], "ωB97M-V": [3.0, 5.7, 7.6], "spread": [3.0, 2.5, 2.1]}}}, "fastest_reaction_by_r²SCAN+rVV10_at_250_C": {"equation": "OH* + iPrOH → OiPr* + H₂O", "sort": "condensation of its O–H with the face's O–H group", "lengths_at_its_top_Å": {"O–H, parting": 1.18, "H–O, forming": 1.24, "Hf–O, forming": 2.21}, "barrier_eV": {"r²SCAN+rVV10": 0.56, "rev-vdW-DF2": 0.5, "optB88-vdW": 0.57, "HSE06-D3(BJ)": 0.61, "ωB97M-V": 0.72, "spread": "0.22 eV (39%)"}, "top_eV": {"r²SCAN+rVV10": -0.69, "rev-vdW-DF2": -0.55, "optB88-vdW": -0.68, "HSE06-D3(BJ)": -0.64, "ωB97M-V": -0.6, "spread": "0.14 eV (20%)"}, "desorption_barrier_of_the_by_product_eV": {"r²SCAN+rVV10": 1.0, "rev-vdW-DF2": 0.87, "optB88-vdW": 0.96, "HSE06-D3(BJ)": 0.88, "ωB97M-V": 1.01, "spread": "0.14 eV (14%)"}, "vibrations": "calculated", "log10_prefactor_per_second_at_250_C": 12.8}, "log10_rate_of_the_fastest_reaction_per_site_per_second": {"r²SCAN+rVV10": [5.0], "rev-vdW-DF2": [4.8, 4.7, 4.6], "optB88-vdW": [4.0, 5.2, 5.0], "HSE06-D3(BJ)": [4.5, 5.3, 5.2], "ωB97M-V": [2.9, 4.9, 4.8]}, "other_reactions": [{"equation": "iPrOH → OiPr* + H*, by O–H scission", "r²SCAN+rVV10": {"reaction_energy_eV": -1.1}, "notes_on_the_results": {"doubts": ["At 250 °C its product mostly falls back."]}}]}}, "inhibitor_layers": {"Ru(0001)": {"form": "a layer of C₃H₇O from iPrOH, held by O–Ru bonds (iPrOH → C₃H₇O* + ½ H₂)", "molecules_in_the_cell": 6, "height_Å": 4.6, "bonds_to_the_face": {"O–Ru": {"for_each_molecule": 3.0, "mean_Å": 2.17}}, "share_of_the_face_hidden_from_above": 0.88, "widest_opening_from_above_Å": 2.4, "widest_opening_with_one_missing_Å": 3.6, "energy_of_adding_the_first_eV": {"r²SCAN+rVV10": -1.24, "rev-vdW-DF2": -1.09, "optB88-vdW": -1.18, "spread": "0.15 eV (12%)"}, "loss_by_heat": {"equation": "C₃H₇O* → C₃H₆O + H*", "doubts": ["Some of these results are doubtful; see the notes after them."], "top_eV": {"r²SCAN+rVV10": 0.93, "rev-vdW-DF2": 0.89, "optB88-vdW": 0.92, "spread": "0.04 eV (4%)"}, "reaction_energy_with_the_by_product_in_the_gas_eV": {"r²SCAN+rVV10": 1.16, "rev-vdW-DF2": 0.92, "optB88-vdW": 1.09, "spread": "0.24 eV (21%)"}, "vibrations": "calculated", "log10_rate_per_molecule_per_second": {"r²SCAN+rVV10": [4.2, 5.9, 7.1], "rev-vdW-DF2": [4.6, 6.3, 7.4], "optB88-vdW": [4.2, 5.9, 7.1], "spread": [0.4, 0.4, 0.3]}, "notes_on_the_results": {"doubts": ["A stretch of its way has no located saddle, and a higher one may lie there.", "The layer is crowded, in that its weakest molecule gains 0.4 eV less than a lone one in r²SCAN+rVV10. Any one molecule's loss can relieve that, so a fast loss may only thin the layer."]}}, "loss_by_H₂O": {"equation": "C₃H₇O* + H₂O → iPrOH + OH*", "doubts": ["Some of these results are doubtful; see the notes after them."], "top_eV": {"r²SCAN+rVV10": -0.12, "rev-vdW-DF2": 0.01, "optB88-vdW": -0.03, "spread": "0.13 eV (108%)"}, "note": "In r²SCAN+rVV10 its top is crossed far faster than this, and the rate is set by the escape of what leaves.", "reaction_energy_with_the_by_product_adsorbed_eV": {"r²SCAN+rVV10": -0.57, "rev-vdW-DF2": -0.41, "optB88-vdW": -0.45, "spread": "0.16 eV (28%)"}, "reaction_energy_with_the_by_product_in_the_gas_eV": {"r²SCAN+rVV10": 0.61, "rev-vdW-DF2": 0.53, "optB88-vdW": 0.63, "spread": "0.10 eV (16%)"}, "the_same_with_the_product_settled_to_a_lower_form_which_the_rates_do_not_use_eV": {"r²SCAN+rVV10": 0.5, "rev-vdW-DF2": 0.42, "optB88-vdW": 0.54, "spread": "0.12 eV (24%)"}, "vibrations": "calculated", "notes_on_the_results": {"doubts": ["A path with a saddle 0.15 eV lower was passed over, for its poorer product or its other stages.", "This is of H₂O's binding. The face has rearranged under the bound molecule, in that 2 of its Ru–O bonds parted. The binding includes that, and no barrier to it was searched for.", "The layer is crowded, in that its weakest molecule gains 0.4 eV less than a lone one in r²SCAN+rVV10. Any one molecule's loss can relieve that, so a fast loss may only thin the layer."]}}}, "HfO₂": {"form": "a layer of C₃H₇O from iPrOH, held by O–Hf bonds, in place of some of the face's OH (iPrOH + OH* → C₃H₇O* + H₂O)", "molecules_in_the_cell": 6, "molecules_per_nm2": 5.0, "height_Å": 2.8, "bonds_to_the_face": {"O–Hf": {"for_each_molecule": 1.7, "mean_Å": 2.15}}, "share_of_the_face_hidden_from_above": 0.91, "widest_opening_from_above_Å": 1.8, "widest_opening_with_one_missing_Å": 1.9, "face's_protons_left_in_the_cell": {"O–H": 2}, "energy_of_adding_the_first_eV": {"r²SCAN+rVV10": -0.2, "rev-vdW-DF2": -0.16, "optB88-vdW": -0.26, "HSE06-D3(BJ)": -0.26, "ωB97M-V": -0.23, "spread": "0.10 eV (50%)"}, "loss_by_heat": {"equation": "C₃H₇O* + H* → iPrOH", "doubts": ["Some of these results are doubtful; see the notes after them."], "top_eV": {"r²SCAN+rVV10": 0.54, "rev-vdW-DF2": 0.46, "optB88-vdW": 0.47, "HSE06-D3(BJ)": 0.57, "ωB97M-V": 0.63, "spread": "0.17 eV (31%)"}, "reaction_energy_with_the_by_product_in_the_gas_eV": {"r²SCAN+rVV10": 1.19, "rev-vdW-DF2": 0.93, "optB88-vdW": 1.13, "HSE06-D3(BJ)": 1.14, "ωB97M-V": 1.26, "spread": "0.33 eV (28%)"}, "vibrations": "calculated", "log10_rate_per_molecule_per_second": {"r²SCAN+rVV10": [4.9, 7.5, 9.0], "rev-vdW-DF2": [7.9, 9.4, 10.1], "optB88-vdW": [5.5, 7.9, 9.4], "HSE06-D3(BJ)": [5.5, 7.8, 9.1], "ωB97M-V": [4.1, 6.8, 8.4], "spread": [2.6, 1.7]}, "notes_on_the_results": {"doubts": ["The step C₃H₇O* + H* → iPrOH uses up a cell's 2 remaining acidic H, so by itself it can take at most 2 of its 6 molecules, and only thins the layer.", "The layer is crowded, in that its weakest molecule gains 0.6 eV less than a lone one in r²SCAN+rVV10. Any one molecule's loss can relieve that, so a fast loss may only thin the layer."]}}, "loss_by_H₂O": {"equation": "C₃H₇O* + H₂O → iPrOH + OH*", "doubts": ["Where a top has no imaginary vibration, its softest one is taken as the reaction's.", "Some of these results are doubtful; see the notes after them."], "top_eV": {"r²SCAN+rVV10": -0.04, "rev-vdW-DF2": 0.1, "optB88-vdW": 0.02, "HSE06-D3(BJ)": 0.11, "ωB97M-V": -0.02, "spread": "0.15 eV"}, "reaction_energy_with_the_by_product_in_the_gas_eV": {"r²SCAN+rVV10": 0.09, "rev-vdW-DF2": 0.06, "optB88-vdW": 0.22, "HSE06-D3(BJ)": 0.15, "ωB97M-V": 0.22, "spread": "0.16 eV"}, "vibrations": "calculated", "notes_on_the_results": {"doubts": ["Its top has no imaginary vibration among the atoms that were moved, so it's very flat, or needs more of the face to move.", "The layer is crowded, in that its weakest molecule gains 0.6 eV less than a lone one in r²SCAN+rVV10. Any one molecule's loss can relieve that, so a fast loss may only thin the layer."]}}, "notes_on_the_results": {"doubts": ["At 200 °C, with the inhibitor at 100 Pa and what it gives off at 0.1 Pa, this layer's free energy is about 0.2 eV a cell above that of a layer of 5 molecules, by r²SCAN+rVV10 and a lone molecule's thermal terms. So it would fill only with more of the inhibitor, or less of that gas."]}}}, "precursor_on_a_full_layer": {"Ru(0001)": {"note": "These take the layer as given, though r²SCAN+rVV10 doesn't show it to stay at 150 or 250 or 350 °C.", "cell": "1.57 nm², with 166 atoms in the slab and its layer, 2×2 k-points and a cutoff of 540 eV", "not_searched": ["The products of scission of its Hf–NMe₂ bond didn't keep their bonds as DFT relaxed them."], "whole_molecule": {"held_by": "no bond or hydrogen bond, going by distances", "shortest_distances_Å": {"its H to an inhibitor's H": 2.16}, "height_of_its_Hf_above_the_undisturbed_layer's_highest_heavy_atom_Å": 3.7, "bader_charge_of_the_bound_molecule_e": 0.02, "binding_energy_eV": {"r²SCAN+rVV10": -0.64, "rev-vdW-DF2": -0.5, "optB88-vdW": -0.78, "spread": "0.28 eV (44%)"}, "vibrations": "estimated", "desorption": {"log10_rate_constant_per_second": {"r²SCAN+rVV10": [12.8, "at once", "at once"], "rev-vdW-DF2": ["at once", "at once", "at once"], "optB88-vdW": [11.1, 12.7, "at once"]}}}, "fastest_reaction_by_r²SCAN+rVV10_at_250_C": {"equation": "Hf(NMe₂)₄ → C₈H₂₃HfN₄* + H*, by C–H scission", "doubts": ["Some of these results are doubtful; see the notes after them."], "sort": "scission of one of its C–H bonds", "lengths_at_its_top_Å": {"C–H, parting": 1.63}, "barrier_eV": {"r²SCAN+rVV10": 1.13, "rev-vdW-DF2": 1.3, "optB88-vdW": 1.3, "spread": "0.17 eV (15%)"}, "reaction_energy_eV": {"r²SCAN+rVV10": -0.33, "rev-vdW-DF2": 0.15, "optB88-vdW": -0.06, "spread": "0.48 eV (145%)"}, "vibrations": "estimated", "log10_prefactor_per_second_at_250_C": 11.1, "notes_on_the_results": {"doubts": ["By r²SCAN+rVV10 at 250 °C its H could return within a second, so its rate holds only if that H is carried off.", "Its saddle wasn't followed down to the reactants and the products.", "The search moved inhibitors by up to 2.7 Å across the face, and the energies include that. No barrier to those moves was calculated, so the layer may block more than this shows."]}}, "log10_rate_of_the_fastest_reaction_per_site_per_second": {"r²SCAN+rVV10": [-8.7, -7.9, -7.3], "rev-vdW-DF2": [-12.3, -10.8, -9.7], "optB88-vdW": [-9.1, -8.2, -7.5], "spread": [3.6, 2.9, 2.4]}}, "HfO₂": {"note": "These take the layer as given, though r²SCAN+rVV10 doesn't show it to stay at 150 or 250 or 350 °C.", "cell": "1.19 nm², with 159 atoms in the slab and its layer, 1×1 k-points and a cutoff of 540 eV", "not_searched": ["The clean face's reaction Hf(NMe₂)₄ → Hf(NMe₂)₃* + NMe₂* wasn't searched here."], "whole_molecule": {"held_by": "no bond or hydrogen bond, going by distances", "shortest_distances_Å": {"its H to an inhibitor's H": 2.12}, "height_of_its_Hf_above_the_undisturbed_layer's_highest_heavy_atom_Å": 1.8, "bader_charge_of_the_bound_molecule_e": 0.01, "binding_energy_eV": {"r²SCAN+rVV10": -0.74, "rev-vdW-DF2": -0.63, "optB88-vdW": -1.0, "HSE06-D3(BJ)": -0.77, "ωB97M-V": -0.85, "spread": "0.37 eV (50%)"}, "vibrations": "estimated", "desorption": {"log10_rate_constant_per_second": {"r²SCAN+rVV10": [11.6, "at once", "at once"], "rev-vdW-DF2": [12.9, "at once", "at once"], "optB88-vdW": [8.6, 10.6, 11.9], "HSE06-D3(BJ)": [11.2, 12.7, "at once"], "ωB97M-V": [10.3, 12.0, 13.1], "spread": [4.3, null, null]}}}, "fastest_reaction_by_r²SCAN+rVV10_at_250_C": {"equation": "Hf(NMe₂)₄ → HfC₈H₂₄N₄(H)*, with what it took from the face in brackets", "doubts": ["Some of these results are doubtful; see the notes after them."], "sort": "a reaction in which the face's O–H bond parts", "lengths_at_its_top_Å": {"O–H, parting": 1.27, "N–H, forming": 1.31}, "barrier_eV": {"r²SCAN+rVV10": 2.04, "rev-vdW-DF2": 2.19, "optB88-vdW": 2.16, "HSE06-D3(BJ)": 2.24, "ωB97M-V": 2.08, "spread": "0.20 eV (10%)"}, "reaction_energy_eV": {"r²SCAN+rVV10": 0.57, "rev-vdW-DF2": 0.62, "optB88-vdW": 0.27, "HSE06-D3(BJ)": 0.65, "ωB97M-V": 0.57, "spread": "0.38 eV (67%)"}, "vibrations": "estimated", "log10_prefactor_per_second_at_250_C": 8.8, "notes_on_the_results": {"doubts": ["By r²SCAN+rVV10 at 250 °C its product mostly falls back, so its rate rests on the assumed further step, and would be higher if that is quicker.", "Its product has a HfC₈H₂₅N₄ with no bond to the face or the layer. Whether that would stay wasn't calculated.", "Other bonds changed too, or an inhibitor was pushed up, and the energies include that."]}}, "log10_rate_of_the_fastest_reaction_per_site_per_second": {"r²SCAN+rVV10": [-25.3, -23.7, -21.0], "rev-vdW-DF2": [-26.0, -24.2, -22.7], "optB88-vdW": [-21.7, -20.8, -19.6], "HSE06-D3(BJ)": [-26.2, -24.4, -22.9], "ωB97M-V": [-25.2, -22.2, -19.7], "spread": [4.5, 3.6, 3.3]}}}, "precursor_on_a_layer_with_one_molecule_missing": {"Ru(0001)": {"note": "These take the layer as given, though r²SCAN+rVV10 doesn't show it to stay at 150 or 250 or 350 °C.", "cell": "1.57 nm², with 155 atoms in the slab and its layer, 2×2 k-points and a cutoff of 540 eV", "doubts": ["Some of these results are doubtful; see the notes after them."], "whole_molecule": {"held_by": "bonding of its Hf to the face's Ru and bonding of its N to the face's Ru", "shortest_distances_Å": {"its N to the face's Ru": 2.21, "its Hf to the face's Ru": 2.96}, "height_of_its_Hf_above_the_undisturbed_layer's_highest_heavy_atom_Å": -0.9, "bader_charge_of_the_bound_molecule_e": 0.03, "binding_energy_eV": {"r²SCAN+rVV10": -1.18, "rev-vdW-DF2": -0.31, "optB88-vdW": -0.46, "spread": "0.87 eV (74%)"}, "vibrations": "estimated", "desorption": {"log10_rate_constant_per_second": {"r²SCAN+rVV10": [11.9, "at once", "at once"], "rev-vdW-DF2": ["at once", "at once", "at once"], "optB88-vdW": ["at once", "at once", "at once"]}}}, "fastest_reaction_by_r²SCAN+rVV10_at_250_C": {"equation": "Hf(NMe₂)₄ → C₈H₂₃HfN₄* + H*, by C–H scission", "doubts": ["Its way in between the inhibitors wasn't followed all the way from the gas, and may have a higher point.", "Its product was made from a whole precursor that had reached the metal, by moving one H atom, and no path to that form was searched. Its top was started from the clean face's saddle, set where that product lies.", "Some of these results are doubtful; see the notes after them."], "sort": "scission of one of its C–H bonds", "lengths_at_its_top_Å": {"C–H, parting": 1.5}, "barrier_eV": {"r²SCAN+rVV10": 0.2, "rev-vdW-DF2": 0.25, "optB88-vdW": 0.4, "spread": "0.20 eV (100%)"}, "top_eV": {"r²SCAN+rVV10": -0.98, "rev-vdW-DF2": -0.05, "optB88-vdW": -0.06, "spread": "0.93 eV (95%)"}, "vibrations": "estimated", "log10_prefactor_per_second_at_250_C": 13.3, "notes_on_the_results": {"doubts": ["By r²SCAN+rVV10 at 250 °C its H could return within a second, so its rate holds only if that H is carried off.", "Its saddle wasn't followed down to the reactants and the products.", "The search moved inhibitors by up to 2.7 Å across the face, and the energies include that. No barrier to those moves was calculated, so the layer may block more than this shows."]}}, "log10_rate_of_the_fastest_reaction_per_site_per_second": {"r²SCAN+rVV10": [3.3, 1.0, -0.3], "rev-vdW-DF2": [-4.5, -5.2, -5.7], "optB88-vdW": [-2.3, -3.5, -4.2], "spread": [7.8, 6.2, 5.4]}, "other_reactions": [{"equation": "Hf(NMe₂)₄ → Hf(NMe₂)₃* + NMe₂*", "doubts": ["Some of these results are doubtful; see the notes after them."], "notes_on_the_results": {"doubts": ["It rises to its products, with no saddle.", "At 250 °C its product mostly falls back.", "The search moved inhibitors by up to 1.9 Å across the face, and the energies include that. No barrier to those moves was calculated, so the layer may block more than this shows."]}}], "notes_on_the_results": {"doubts": ["The whole precursor also has a lower state between the inhibitors. In r²SCAN+rVV10 it lies at -1.51 eV from the gas, and a held structure on that way in at -0.39. The rates don't wait in it, and so may be too high where it's cool.", "The search moved inhibitors by up to 2.7 Å across the face, and the energies include that. No barrier to those moves was calculated, so the layer may block more than this shows."]}}, "HfO₂": {"note": "These take the layer as given, though r²SCAN+rVV10 doesn't show it to stay at 150 or 250 or 350 °C.", "cell": "1.19 nm², with 150 atoms in the slab and its layer, 1×1 k-points and a cutoff of 540 eV", "not_searched": ["The clean face's reaction Hf(NMe₂)₄ → Hf(NMe₂)₃* + NMe₂* wasn't searched here."], "whole_molecule": {"held_by": "no bond or hydrogen bond, going by distances", "shortest_distances_Å": {"its Hf to an inhibitor's H": 3.4}, "height_of_its_Hf_above_the_undisturbed_layer's_highest_heavy_atom_Å": 2.1, "bader_charge_of_the_bound_molecule_e": 0.02, "binding_energy_eV": {"r²SCAN+rVV10": -0.73, "rev-vdW-DF2": -0.62, "optB88-vdW": -0.94, "HSE06-D3(BJ)": -0.75, "ωB97M-V": -0.81, "spread": "0.32 eV (44%)"}, "vibrations": "estimated", "desorption": {"log10_rate_constant_per_second": {"r²SCAN+rVV10": [11.8, "at once", "at once"], "rev-vdW-DF2": ["at once", "at once", "at once"], "optB88-vdW": [9.2, 11.1, 12.4], "HSE06-D3(BJ)": [11.5, 13.0, "at once"], "ωB97M-V": [10.8, 12.4, "at once"]}}}, "fastest_reaction_by_r²SCAN+rVV10_at_250_C": {"equation": "Hf(NMe₂)₄ → HfC₈H₂₄N₄(H)*, with what it took from the face in brackets", "doubts": ["Some of these results are doubtful; see the notes after them."], "sort": "a reaction in which the face's O–H bond parts", "lengths_at_its_top_Å": {"O–H, parting": 1.25, "N–H, forming": 1.27}, "barrier_eV": {"r²SCAN+rVV10": 0.97, "rev-vdW-DF2": 1.11, "optB88-vdW": 1.01, "HSE06-D3(BJ)": 1.1, "ωB97M-V": 1.04, "spread": "0.14 eV (14%)"}, "top_eV": {"r²SCAN+rVV10": 0.25, "rev-vdW-DF2": 0.49, "optB88-vdW": 0.07, "HSE06-D3(BJ)": 0.35, "ωB97M-V": 0.23, "spread": "0.42 eV (168%)"}, "vibrations": "estimated", "log10_prefactor_per_second_at_250_C": 10.0, "notes_on_the_results": {"doubts": ["By r²SCAN+rVV10 at 250 °C its product mostly falls back, so its rate rests on the assumed further step, and would be higher if that is quicker."]}}, "log10_rate_of_the_fastest_reaction_per_site_per_second": {"rev-vdW-DF2": [-24.4, -23.2, -22.3], "optB88-vdW": [-19.3, -19.1, -18.5], "HSE06-D3(BJ)": [-22.6, -21.8, -21.3], "ωB97M-V": [-20.7, -20.2, -18.9]}, "other_reactions": [{"equation": "O–H* + Hf(NMe₂)₄ → O–Hf(NMe₂)₃* + HNMe₂", "doubts": ["Some of these results are doubtful; see the notes after them."], "r²SCAN+rVV10": {"reaction_energy_with_the_by_product_in_the_gas_eV": 0.87}, "notes_on_the_results": {"doubts": ["Other bonds changed too, or an inhibitor was pushed up, and the energies include that."]}}, {"equation": "[C₃H₇O]* + Hf(NMe₂)₄ → NMe₂* + [C₃H₇O]Hf(NMe₂)₃, where the inhibitor's group is in square brackets", "doubts": ["Some of these results are doubtful; see the notes after them."], "r²SCAN+rVV10": {"reaction_energy_with_the_by_product_in_the_gas_eV": 0.5}, "notes_on_the_results": {"doubts": ["Its saddle wasn't followed down to the reactants and the products."]}}]}}, "comparison": {"about": "These are calculated steps on ideal slabs, and no forecast of whether or where a film grows, even where the methods agree. A rule that we built on such steps called 22 of 50 published cases of selective deposition rightly (44%), where always saying “no selectivity” gets 25. What follows comes from the same states as the rates above. The precursor's uptake is how often an empty site gains it for at least a second. Where the bound molecule stays that long, every collision is assumed to count, less any that a calculated saddle before that state turns back. Otherwise it's the collisions times the chance of its likeliest reaction that leaves its central atom there. It has a range where a product can fall back or carry that atom off, or where the whole molecule, if it ignored its neighbours, would fill most sites but leaves within a second, as the further step that uses that state up takes a second or no time. Where r²SCAN+rVV10 has a by-product leave within that second, its calculated exit is the further step, and gives no range. By our own criterion the inhibitor stays where a lone molecule takes the layer's form within 100 s at 100 Pa, and then can't return to the gas within a second. A form that loses an H to a metal, or an acidic one to a bare metallic nitride's N or a metal's adsorbed O (whose hop to the metal is assumed), stays instead unless it's over 0.2 eV uphill in free energy, with that H adsorbed or gone as H₂ at 0.1 Pa, and always where we lack the H's energy. The layer is then taken to be complete, unless heat removes one of its molecules, or takes one over the top of a scission on a metal (other than a β hydrogen's), within a second, which may only thin it, and the precursor then has no rate. Nor has it where a form that wouldn't last crosses such a top, or loses one of two fragments other than H, sooner than it returns to the gas. Otherwise, where no form stays the surface is taken to be clean, though a few molecules may still break there, and where only another form does, whose layer wasn't calculated, the precursor has no rate. A layer is full by our own cut-off on what a further molecule gains, and a missing molecule's site is as it was before the inhibitor came. Further bonds, cross-links and reactions of a molecule's leftover ligands are left out, and only a few sorts of loss were searched. A form that has given off a by-product is assumed not to return, though on a hydroxylated oxide it might, by taking a neighbouring OH's proton.", "the_inhibitor's_fate": {"Ru(0001)": {"r²SCAN+rVV10": ["thins or decomposes", "thins or decomposes", "thins or decomposes"], "rev-vdW-DF2": ["thins or decomposes", "thins or decomposes", "thins or decomposes"], "optB88-vdW": ["thins or decomposes", "thins or decomposes", "thins or decomposes"]}, "HfO₂": {"r²SCAN+rVV10": ["is thinned by heat", "is thinned by heat", "is thinned by heat"], "rev-vdW-DF2": ["is thinned by heat", "is thinned by heat", "is thinned by heat"], "optB88-vdW": ["is thinned by heat", "is thinned by heat", "is thinned by heat"], "HSE06-D3(BJ)": ["is thinned by heat", "is thinned by heat", "is thinned by heat"], "ωB97M-V": ["is thinned by heat", "is thinned by heat", "is thinned by heat"]}}, "log10_of_the_precursor's_uptake_on_Ru(0001)_over_that_on_HfO₂": {"without the inhibitor": {"r²SCAN+rVV10": [0.0, 0.0, 0.0], "rev-vdW-DF2": [0.0, 0.0, 0.2], "optB88-vdW": [0.0, 0.0, 0.0], "spread": [0.0, 0.0, 0.2]}}, "at_250_C": {"without the inhibitor": "By r²SCAN+rVV10, on Ru(0001) the precursor binds by 4.0 eV and stays, and is assumed to be taken up at every collision, which is an upper limit, as any barrier on its way in is left out. On HfO₂ the precursor is taken up by reacting (O–H* + Hf(NMe₂)₄ → O–Hf(NMe₂)₃* + HNMe₂), at about 10^4 s⁻¹. Its calculated uptake is within tenfold on the two by all 3 methods. It's over 1 s⁻¹ on both by all 3 methods."}}, "run_times": {"about": "Measured hours of all the calculations that this pair draws on, most of which other records share. A card is a GPU.", "programs": ["dft", "dft", "PET-MAD-S 1.6.0", "dft-python", "simple-dftd3 1.7"], "r²SCAN+rVV10": {"core_hours": 2210.16}, "rev-vdW-DF2": {"core_hours": 322.37}, "optB88-vdW": {"core_hours": 305.87}, "HSE06-D3(BJ)": {"core_hours": 208.08, "card_hours": 0.09}, "ωB97M-V": {"core_hours": 725.15, "card_hours": 0.2}, "searches, and other runs": {"core_hours": 1077.22, "card_hours": 0.39}}}